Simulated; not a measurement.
{"material": "amorphous Si₆₅Al₃₅ oxynitride with 53% N", "nominal_atomic_percent": {"Al": 14.33, "N": 31.3, "O": 27.76, "Si": 26.61}, "how_its_cells_were_made": "The learned potential PET-MAD-S 1.6 cooled 6 melts of about 102 atoms (starting temperature 3800 to 4200 K) at 84 to 91 K/ps, with its pressure corrected to DFT's, to 45% of their starting temperature, and then to 300 K in a few ps. VASP, in r²SCAN+rVV10 without spin, then relaxed each glass's atoms and volume at 0 K. Springs kept the hot anions from pairing. So fast a quench leaves more disorder than a real glass has, and the composition may really crystallise or unmix.", "cell": "Number 6 of 6. One cell's values scatter about the glass's.", "atoms_in_the_cell": {"Al": 15, "N": 33, "O": 29, "Si": 28}, "structure": {"method": "A learned potential's quench, last relaxed in r²SCAN+rVV10 by our DFT code.", "cubic_cell_side_angstrom": 10.931, "positions_angstrom": {"Al": [[0.83, 1.68, 6.47], [1.78, 9.14, 2.69], [10.89, 9.8, 0.63], [4.29, 2.85, 10.28], [6.73, 10.17, 8.49], [8.89, 3.22, 1.82], [2.94, 10.82, 5.28], [1.77, 8.05, 5.65], [6.31, 1.87, 8.55], [9.64, 4.2, 7.29], [6.13, 6.42, 4.19], [8.2, 6.37, 2.1], [6.09, 3.71, 3.01], [10.87, 2.15, 0.34], [0.92, 4.46, 0.61]], "N": [[8.61, 7.18, 0.35], [1.9, 5.47, 4.2], [3.12, 1.25, 10.38], [4.56, 5.65, 8.19], [2.39, 4.89, 1.61], [9.57, 10.38, 6.84], [5.18, 9.38, 2.73], [8.12, 1.1, 5.79], [9.44, 6.91, 3.64], [6.23, 3.03, 4.81], [5.89, 3.35, 7.56], [1.13, 0.05, 5.7], [8.28, 3.76, 6.15], [8.03, 0.92, 8.73], [2.79, 10.43, 1.81], [8.27, 9.52, 4.14], [3.42, 3.3, 8.8], [4.13, 6.52, 3.74], [4.28, 3.61, 3.33], [1.01, 3.12, 10.24], [10.62, 5.28, 5.93], [10.83, 8.37, 5.21], [2.73, 9.05, 4.35], [4.99, 7.98, 7.52], [5.69, 8.29, 4.84], [9.36, 5.27, 8.85], [5.31, 0.36, 8.66], [3.79, 4.12, 5.94], [6.95, 9.71, 6.73], [2.78, 6.75, 6.36], [10.89, 9.3, 2.43], [9.32, 10.04, 10.72], [6.21, 5.75, 5.93]], "O": [[0.68, 0.59, 0.67], [8.85, 6.98, 6.54], [3.64, 1.47, 4.97], [0.91, 9.06, 10.29], [6.99, 7.53, 2.81], [6.93, 5.22, 3.08], [7.0, 2.76, 1.78], [9.15, 1.88, 0.21], [2.25, 7.54, 2.17], [4.23, 10.15, 6.19], [9.33, 8.02, 8.89], [4.58, 9.91, 10.88], [4.5, 3.57, 0.85], [10.16, 2.27, 7.3], [10.68, 3.35, 1.61], [2.52, 7.42, 8.98], [7.16, 0.42, 0.43], [6.01, 2.41, 10.27], [7.11, 9.08, 9.75], [5.04, 0.96, 1.62], [8.64, 4.83, 1.01], [2.9, 9.98, 8.81], [0.02, 5.81, 0.11], [1.61, 1.51, 7.99], [8.76, 2.77, 3.55], [1.07, 8.85, 7.39], [7.15, 6.58, 8.42], [1.05, 2.99, 5.33], [2.38, 2.21, 1.87]], "Si": [[6.26, 1.68, 0.82], [3.33, 3.54, 1.97], [1.77, 8.86, 8.98], [4.32, 4.07, 7.64], [3.35, 5.64, 5.2], [5.89, 6.5, 7.47], [0.12, 9.8, 6.34], [6.64, 4.1, 6.21], [7.99, 2.56, 4.96], [4.03, 10.81, 9.6], [9.4, 5.76, 10.66], [2.1, 2.35, 9.24], [2.62, 6.1, 2.72], [9.89, 8.61, 3.61], [6.72, 8.94, 3.54], [9.88, 6.73, 5.3], [5.42, 9.12, 6.36], [4.23, 8.35, 3.85], [8.73, 6.72, 8.15], [9.02, 1.06, 7.29], [3.59, 7.0, 7.85], [8.16, 10.29, 5.73], [4.38, 2.87, 4.84], [8.49, 0.52, 10.44], [8.54, 8.56, 10.25], [0.83, 4.51, 5.04], [2.3, 0.87, 0.98], [4.47, 10.32, 1.51]]}}, "density": {"method": "The volume that VASP's r²SCAN+rVV10 gave after the learned potential's quench.", "known_error": "It was 4% from the measured density (root mean square) in 45 oxide glasses and dense films.", "g_per_cm3": 2.69}, "thermal_conductivity": {"method": "Calculated by the harmonic theory of Allen and Feldman, in r²SCAN+rVV10 without spin, by our plane-wave PAW DFT code. That relaxed the cell's atoms again at its volume, to 0.003 eV/Å, and found its force constants by perturbation theory, at 500 eV and Γ. They were interpolated to 4×4×4 wavevectors, with the long-ranged forces of the Born charges. A mode's diffusivity sums its couplings to the others by the heat flux, and we gave that sum's delta function a Gaussian's standard deviation of 1.6 meV, which is four spacings of the lower half of the modes. The modes have Bose–Einstein statistics, and the structure is frozen at every temperature. Anharmonicity, the long free paths of sound waves, any electrons' heat and a film's interfaces are left out.", "known_error": "It usually reads low, and it failed its check on films. For about 55 bulk oxide glasses at room temperature, it gave a median 0.8 of the measured value, and 0.65 to 1.1 for eight in ten. About a quarter of those were measured as diffusivities, which we multiplied by our own heat capacities. For 19 oxide and nitride films the median was 0.8 too, but that range was 0.5 to 1.6, and it predicted the changes between one laboratory's films no better than assuming none. In–Zn and In–Ga–Zn oxides read 0.45 to 0.75, and no oxide of Hf or Zr could be checked. Other temperatures are nearly unchecked, and the cold values can be much lower still, as Si₃N₄'s was at 100 K.", "cautions": ["Some of these results are doubtful; see the notes after them."], "at_300_k_w_per_m_k": 1.12, "along_x_y_and_z_at_300_k_w_per_m_k": [1.15, 1.16, 1.06], "by_temperature_w_per_m_k": {"100 K": 0.456, "150 K": 0.701, "200 K": 0.884, "250 K": 1.02, "300 K": 1.12, "400 K": 1.26, "500 K": 1.34, "600 K": 1.39}, "notes_on_the_results": {"cautions": ["In this cell, halving or doubling the Gaussian changes the value at 100 K by 12%."]}}, "dielectric_response": {"method": "Perturbation theory in r²SCAN+rVV10 by our DFT code, on a shifted 2×2×2 mesh, with the ions' part from the harmonic modes at Γ. One soft mode can dominate that part in a cell.", "known_error": "These weren't themselves checked against measurements. In 356 oxide cells both constants were a median 2% above those of a method in VASP, whose static constant erred by about 25% against measured oxides. That one was 1.6 to 1.8 times too high for five of nine films with much La or Zr, and only 0.4 to 0.6 of the four highest measured constants, those of Nb₂O₅, SrTa₂O₆, LaLuO₃ and a bismuth borate.", "electronic_dielectric_constant": 3.15, "static_dielectric_constant": 6.7, "mean_born_charges_e": {"Al": 2.77, "N": -2.22, "O": -1.87, "Si": 3.07}}, "run_times": ["r²SCAN+rVV10 relaxation, perturbation theory with a field and Allen–Feldman sums in our DFT code (105 atoms): 389 s on 16 vCPUs (AMD EPYC)."]}